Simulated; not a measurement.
{"formula": "Y3RuO6", "space_group": "R-3", "property": "effective masses", "method": {"name": "r²SCAN without spin–orbit coupling or phonons, as the bare bands' conductivity masses, averaged over each edge's carriers at 300 K", "program": "The DFT code and BoltzTraP2 26.3.1", "known_error": "We have no test on magnets or on bands as narrow as its electrons' and holes', whose masses depend strongly on the functional, and whose real carriers often hop as small polarons."}, "notes": ["A carrier's mass is the harmonic mean over directions.", "The distance to the next band is the least at one k-point, among the states within 0.1 eV of the edge.", "A density-of-states mass is that of one band with both spins which would hold as many carriers.", "The moments are held in their order, which a real crystal may have lost at 300 K. Another order, even of nearly the same energy, can halve or double a heavy mass.", "Coordinates of k are in the reciprocal axes of the conventional cell.", "The remaining notes are on the crystal's structure and ground state.", "r²SCAN can choose the wrong magnetic order, or give one to a crystal that really has none."], "caution": "Some of these results are doubtful; see the notes after them.", "structure": {"cell": {"a": 9.752, "c": 9.482}, "sites": [["Y", "18f", 0.0478, 0.2676, 0.1671], ["Ru", "3a", 0, 0, 0], ["Ru", "3b", 0, 0, 0.5], ["O", "18f", 0.032, 0.209, 0.9034], ["O", "18f", 0.0433, 0.2003, 0.3961]], "relaxed_in": "r²SCAN", "starting_structure": "a calculated one from the Alexandria database"}, "values": {"electron_mass_mₑ": 7.9, "electron_masses_by_direction_mₑ": {"in the ab plane": 7.5, "along c": 8.7}, "electron_density_of_states_mass_mₑ": 6.5, "effective_density_of_conduction_states_at_300_K_per_cm3": 4.1e+20, "conduction_bottom_at": "zone-boundary point k = (0.5, 0, 0.5)", "distance_to_the_next_conduction_band_of_its_spin_eV": 0.0, "distance_to_the_conduction_bottom_of_the_other_spin_eV": 1.58, "hole_mass_mₑ": 19, "hole_masses_by_direction_mₑ": {"in the ab plane": 22, "along c": 16}, "hole_density_of_states_mass_mₑ": 6.9, "effective_density_of_valence_states_at_300_K_per_cm3": 4.6e+20, "valence_top_at": "Γ", "distance_to_the_next_valence_band_of_its_spin_eV": 0.24, "distance_to_the_valence_top_of_the_other_spin_eV": 0.32}, "ground_state": {"method": "r²SCAN", "program": "dft", "energy_above_hull_meV_per_atom": 61, "magnetic_order": "ferromagnetic", "kind_of_order_is_decided_in_this_method": false}, "notes_on_the_results": {"notes": ["The gap of these bands, 0.70 eV, is well under HSE06's, 2.17, so their edges may be other states than the real ones, or have other shapes.", "The remaining notes are on the crystal's structure and ground state.", "The magnetic order is undecided, since the lowest states are too close to rank with confidence.", "The gap depends on the order: in r²SCAN and on the same k-points, another state, with opposed spins and no net moment, has a gap that is 0.08 eV wider.", "Without a U, the gap in r²SCAN of a compound with moments on an open d shell can be several times too narrow.", "The ground state leaves out spin–orbit coupling, which is strong on Ru, and can change or remove the moments, and with them the order and any gap."]}, "run_times": {"this_property": ["r²SCAN single point with band energies, 5 runs (20 atoms, 160 k-points, spin-polarised): from 11 s (bands at 14 k-points) to 55 s (bands at 320 k-points) on 16 vCPUs, summing to 2.8 min.", "BoltzTraP2, band interpolation and Boltzmann transport (20 atoms, 5 bands, 218 irreducible k-points): 4 s on 4 vCPUs (AMD EPYC).", "Together these used 45 vCPU-minutes."]}}